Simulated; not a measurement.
{"material": "amorphous La₆₈Sc₃₂ oxide", "family": "amorphous high-κ oxides", "design": {"base": "La", "second": "Sc", "second_percent": 32, "third": null, "third_percent": 0, "fourth": null, "fourth_percent": 0, "nitrogen": 0}, "nominal_atomic_percent": {"La": 27.2, "O": 60.0, "Sc": 12.8}, "method": "One cell of this glass, which learned potentials quenched from the melt and DFT then relaxed. One cell's values scatter about the glass's. Springs kept the hot anions from pairing. So fast a quench leaves more disorder than a real glass has, and the composition may really crystallise or unmix. VASP then calculated the cells in r²SCAN+rVV10 at one k-point, without spin. A cell counts as relaxed if no force is over 0.15 eV/Å. A learned potential proposes how the ions follow a strain or a field, and directions in which it slides are pinned. That can leave one cell's modulus a fifth too high. The moduli are Voigt's averages, an upper bound. Neighbours are counted within 1.32 times the cation's usual distance to its three nearest anions, and their means are over the cations. The mean bond length averages each kind of bond's median. The formation energy is from the elements' crystals and molecules, whose runs had their own cutoff and k-meshes, with no correction. The electrons' responses are plain r²SCAN's. The spectrum is of independent electrons on a finer mesh, with the empty bands raised by HSE06's shift. Tauc's line is fitted where α is 30,000 to 200,000 per cm, and no gap is given where it ends well below the cells' lowest transitions. The index is at 633 nm, from ε∞ in a finite field, with that spectrum's dispersion.", "check_against_measurements": {"summary": "Against measurements on dense films and bulk glasses of oxides and oxynitrides, this method's mean error, and its root-mean-square error in a change, were: density 1% low and 5% (45 cases); Young's modulus 18% low and 21% (29 cases); index 1% high and 3% (34 cases); dielectric constant κ 3% low and 37% (76 cases); Tauc gap 13% low and 23% (31 cases, and 1 with no value). Over amorphous materials of all sorts, they were 1% high and 2% for 50 bond lengths, and 1% high and 13% for 53 coordination numbers. No formation energy or thermal conductivity was compared.", "properties": {"density": {"bar": "met", "least_change_taken_as_resolved": "12%"}, "Young's modulus": {"bar": "missed, with an error in a change of 21% (23% among films), against a bar of 11% and 64% for predicting no change", "least_change_taken_as_resolved": "26%"}, "refractive index": {"bar": "missed, with an error in a change of 4.1% among films, against a bar of 3.5% and 19% for predicting no change", "least_change_taken_as_resolved": "7%"}, "dielectric constant κ": {"bar": "missed, with an error in a change of 37% (45% among films), against a bar of 15% and 90% for predicting no change", "least_change_taken_as_resolved": "57%"}, "Tauc gap": {"bar": "missed, with an error in a change of 23%, against a bar of 9% and 39% for predicting no change", "least_change_taken_as_resolved": "26%"}, "mean bond length": {"bar": "missed, with an error in a change of 2.7% among films, against a bar of 2% and 22% for predicting no change", "least_change_taken_as_resolved": "4%"}, "mean coordination number": {"bar": "missed, with an error in a change of 13% (15% among films), against a bar of 10% and 69% for predicting no change", "least_change_taken_as_resolved": "17%"}}}, "known_limit": "In the comparison with measurements, five of nine films with much La or Zr had a calculated κ of 1.6 to 1.8 times the measured one, though two of LaLuO₃ had a third too little. So a rise in κ that comes from adding either may not be real.", "atoms_in_the_cell": {"La": 27, "O": 60, "Sc": 13}, "density_g_per_cm3": 5.797, "youngs_modulus_gpa": 93.533, "mean_coordination": 6.575, "mean_bond_length_angstrom": 2.387, "formation_energy_ev_per_atom": -3.729, "static_dielectric_constant": 27.148, "refractive_index": 2.111, "tauc_gap_ev": 5.141, "bulk_modulus_gpa": 91.361, "shear_modulus_gpa": 35.179, "electronic_dielectric_constant": 4.312, "hse06_gap_between_levels_at_gamma_ev": 4.812, "failures": [], "structure_from_the_learned_potential": {"cubic_cell_side_angstrom": 11.492, "positions_angstrom": {"La": [[3.742, 0.202, 4.818], [3.996, 1.299, 0.969], [5.651, 9.228, 2.703], [4.775, 0.972, 8.302], [7.053, 5.969, 8.175], [7.133, 10.795, 10.976], [6.661, 3.123, 10.961], [4.256, 8.463, 10.666], [3.648, 5.099, 9.855], [7.466, 11.291, 5.888], [0.885, 7.422, 10.53], [9.309, 8.499, 8.402], [10.718, 4.867, 6.531], [11.402, 10.594, 5.37], [8.778, 7.746, 4.889], [11.153, 10.879, 10.782], [7.603, 6.649, 0.514], [1.246, 2.462, 10.268], [9.62, 1.479, 8.32], [3.923, 4.217, 6.612], [10.19, 4.785, 9.983], [2.12, 9.867, 1.729], [2.018, 10.261, 8.348], [2.447, 7.304, 4.302], [4.364, 5.01, 1.8], [4.949, 8.547, 7.124], [6.161, 2.955, 4.056]], "O": [[3.082, 3.543, 0.23], [5.575, 3.714, 8.663], [11.116, 6.446, 8.519], [6.815, 5.116, 3.155], [8.564, 6.607, 9.947], [4.154, 4.197, 4.227], [5.062, 6.84, 9.024], [2.473, 7.484, 8.7], [1.834, 3.438, 5.886], [10.769, 9.133, 0.883], [4.395, 10.376, 1.078], [9.056, 6.705, 2.566], [0.897, 6.276, 5.808], [9.347, 9.729, 6.303], [6.353, 4.747, 6.062], [5.433, 1.106, 10.557], [4.317, 10.103, 8.969], [1.668, 0.656, 0.464], [4.633, 7.039, 2.992], [3.522, 9.633, 3.749], [7.983, 2.118, 5.624], [7.982, 10.301, 1.827], [5.571, 2.845, 1.685], [5.795, 5.255, 11.387], [0.178, 2.484, 3.744], [10.41, 0.566, 1.314], [10.444, 8.85, 3.715], [9.08, 10.664, 9.725], [1.165, 4.843, 10.314], [0.565, 11.004, 3.132], [9.217, 0.152, 3.954], [2.098, 0.308, 6.432], [4.174, 6.605, 5.887], [11.155, 6.106, 0.664], [5.233, 10.787, 6.368], [10.17, 2.229, 10.397], [2.823, 2.543, 8.421], [9.038, 6.575, 6.763], [7.838, 1.277, 0.49], [6.5, 8.078, 4.768], [0.146, 3.111, 1.021], [11.359, 3.258, 8.179], [1.554, 9.031, 6.242], [6.361, 8.566, 0.276], [8.68, 4.278, 0.568], [1.955, 9.479, 10.85], [0.546, 0.577, 8.863], [10.781, 1.326, 6.217], [3.033, 6.54, 0.067], [8.63, 2.573, 2.778], [0.072, 9.09, 8.821], [8.495, 3.8, 8.319], [2.732, 1.679, 3.043], [2.009, 5.032, 2.751], [1.356, 7.831, 2.376], [5.094, 2.182, 6.162], [6.149, 0.365, 3.662], [9.626, 4.337, 4.543], [7.059, 8.392, 7.772], [7.162, 1.074, 8.006]], "Sc": [[6.963, 3.012, 7.18], [2.017, 3.411, 3.921], [0.698, 1.34, 2.197], [1.171, 1.997, 7.118], [1.0, 7.466, 7.4], [5.674, 6.222, 4.573], [10.03, 10.379, 2.44], [9.634, 2.393, 0.811], [7.78, 0.682, 2.5], [10.904, 7.528, 2.103], [9.797, 2.202, 4.515], [1.211, 4.807, 0.925], [8.747, 4.695, 2.807]]}}, "structure_relaxed_by_dft": {"cubic_cell_side_angstrom": 11.49, "positions_angstrom": {"La": [[3.749, 0.183, 4.801], [3.997, 1.311, 0.968], [5.678, 9.236, 2.688], [4.737, 0.98, 8.284], [7.032, 5.953, 8.199], [7.067, 10.804, 10.944], [6.688, 3.116, 10.914], [4.256, 8.438, 10.669], [3.65, 5.037, 9.847], [7.452, 11.251, 5.894], [0.898, 7.413, 10.516], [9.283, 8.497, 8.414], [10.768, 4.869, 6.503], [11.393, 10.588, 5.376], [8.819, 7.69, 4.888], [11.108, 10.891, 10.78], [7.609, 6.638, 0.531], [1.23, 2.457, 10.28], [9.603, 1.474, 8.306], [3.927, 4.249, 6.587], [10.178, 4.776, 9.981], [2.114, 9.883, 1.714], [2.032, 10.261, 8.368], [2.456, 7.333, 4.277], [4.368, 5.001, 1.795], [4.917, 8.538, 7.141], [6.174, 2.954, 4.058]], "O": [[3.067, 3.537, 0.245], [5.54, 3.724, 8.637], [11.155, 6.454, 8.524], [6.827, 5.112, 3.138], [8.557, 6.603, 9.952], [4.156, 4.196, 4.221], [5.023, 6.805, 9.002], [2.477, 7.582, 8.651], [1.804, 3.477, 5.904], [10.778, 9.144, 0.892], [4.409, 10.39, 1.059], [9.078, 6.684, 2.568], [0.863, 6.344, 5.775], [9.348, 9.718, 6.305], [6.378, 4.747, 6.05], [5.402, 1.145, 10.54], [4.349, 10.107, 9.003], [1.641, 0.666, 0.474], [4.658, 7.034, 2.975], [3.52, 9.619, 3.731], [8.014, 2.111, 5.664], [7.969, 10.283, 1.855], [5.577, 2.828, 1.693], [5.81, 5.237, 11.359], [0.174, 2.499, 3.752], [10.392, 0.564, 1.351], [10.47, 8.838, 3.72], [9.031, 10.633, 9.726], [1.153, 4.833, 10.31], [0.564, 11.016, 3.15], [9.212, 0.149, 3.965], [2.218, 0.369, 6.509], [4.185, 6.617, 5.861], [11.15, 6.113, 0.643], [5.229, 10.77, 6.359], [10.179, 2.152, 10.412], [2.81, 2.603, 8.454], [9.046, 6.54, 6.795], [7.833, 1.256, 0.483], [6.56, 8.072, 4.718], [0.125, 3.122, 1.029], [11.322, 3.261, 8.182], [1.584, 9.072, 6.217], [6.369, 8.55, 0.275], [8.688, 4.26, 0.563], [1.941, 9.486, 10.838], [0.562, 0.582, 8.855], [10.808, 1.316, 6.225], [3.017, 6.522, 0.041], [8.624, 2.563, 2.791], [0.05, 9.114, 8.763], [8.415, 3.752, 8.447], [2.725, 1.681, 3.049], [2.008, 5.021, 2.748], [1.372, 7.823, 2.321], [5.102, 2.199, 6.162], [6.152, 0.353, 3.675], [9.613, 4.335, 4.551], [7.034, 8.378, 7.769], [7.132, 1.064, 8.018]], "Sc": [[6.949, 2.997, 7.183], [2.014, 3.414, 3.932], [0.696, 1.353, 2.207], [1.188, 2.007, 7.14], [0.981, 7.525, 7.381], [5.696, 6.231, 4.552], [10.022, 10.373, 2.457], [9.634, 2.383, 0.814], [7.776, 0.671, 2.492], [10.912, 7.534, 2.088], [9.792, 2.187, 4.523], [1.21, 4.808, 0.925], [8.761, 4.677, 2.802]]}}, "run_times": ["melt and quench on the learned potential PET-MAD-S 1.6 (with VASP's single points, to correct its pressure), 6 runs (100 atoms): 9,078 to 9,155 s each on 4 vCPUs (AMD EPYC).", "r²SCAN+rVV10 relaxation in VASP, 6 runs (100 atoms): 583 to 3,527 s each on 16 vCPUs (AMD EPYC, Intel Xeon).", "r²SCAN response to a field in VASP, 4 runs (100 atoms): 3,567 to 6,084 s each on 16 vCPUs (AMD EPYC, Intel Xeon).", "r²SCAN+rVV10 force constants in VASP, 4 runs (100 atoms): 1,132 to 1,529 s each on 16 vCPUs (AMD EPYC, Intel Xeon).", "r²SCAN+rVV10 elastic constants in VASP, 6 runs (100 atoms): 1,807 to 3,205 s each on 16 vCPUs (AMD EPYC, Intel Xeon).", "HSE06 levels in VASP, 4 runs (100 atoms): 551 to 687 s each on 16 vCPUs (AMD EPYC).", "r²SCAN optical spectrum in VASP, 4 runs (100 atoms): 979 to 3,236 s each on 16 vCPUs (AMD EPYC, Intel Xeon)."]}